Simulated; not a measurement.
{"formula": "CaAuSi", "space_group": "Imm2", "property": "Mössbauer parameters", "of": {"nucleus": "197Au"}, "method": {"name": "r²SCAN", "program": "dft", "known_error": "Those of linear gold(I) were 11 to 38% too small, and those of square-planar gold(III) up to 1.9 mm/s off, most of all where the measured one is near zero."}, "notes": ["Spin–orbit coupling is left out, which can move the gradients at and beside Au. In our tests it moved some heavy elements' by next to nothing, and Bi's in Bi₂Se₃ by over half.", "The line was fitted to shifts from −1.47 to +2.45 mm/s, so one outside that range may be further off."], "structure": {"cell": {"a": 4.445, "b": 7.085, "c": 7.632}, "sites": [["Ca", "2a", 0, 0, 0], ["Ca", "2b", 0, 0.5, 0.0755], ["Au", "4d", 0, 0.2221, 0.3745], ["Si", "4d", 0, 0.3207, 0.7071]], "relaxed_in": "r²SCAN", "starting_structure": "a calculated one from the Open Quantum Materials Database"}, "values": {"sites": {"Au": {"isomer_shift_mm_per_s": null, "quadrupole_splitting_mm_per_s": 4.84, "Vzz_1e21_V_per_m2": 45.4, "asymmetry": 0.16, "Vzz_axis": "at 89° to its shortest bond (to Si)"}}}, "ground_state": {"method": "r²SCAN", "program": "dft", "energy_above_hull_meV_per_atom": 0, "magnetic_order": "none"}, "notes_on_the_results": {"notes": ["The parameters are for atoms at rest. Velocities are for the γ ray of 77.3 keV. The splitting has the sign of eQVzz, for the ground level's tabulated quadrupole moment Q of +547 mb (Stone, IAEA, INDC(NDS)-0833, 2021).", "At Au the isomer shift comes out as +4.33 mm/s.", "By Löwdin's projections in the DFT code, Au's d orbitals hold 9.60 electrons, and dxy + dx²−y² − (dxz + dyz)/2 − dz² is −0.05, with z along the axis of Vzz. These counts move charge from anions to cations, so they compare only between sites with like neighbours, and to about 0.03 electron. A positive imbalance makes Vzz more positive, but uneven p orbitals, which aren't counted, often outweigh it.", "The isomer shift is against a source in Pt, from the density at the nucleus by a straight line that is fitted to the measured shifts of 12 sites. It misses those by nearly a fifth of their range, so the shift isn't given as a value."]}, "run_times": {"this_property": ["r²SCAN single point with electric field gradients (6 atoms, 3,456 k-points): 1.9 min on 4 vCPUs (Intel Xeon).", "r²SCAN single point with electric field gradients on a coarser k-mesh as a check (6 atoms, 2,025 k-points): 38 s on 4 vCPUs (Intel Xeon).", "r²SCAN single point (6 atoms, 768 k-points): 22 s on 4 vCPUs (AMD EPYC).", "Together these used 12 vCPU-minutes."]}}